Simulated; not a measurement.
{"formula": "Pt3Au7", "space_group": "C2/m", "property": "Mössbauer parameters", "of": {"nucleus": "197Au"}, "method": {"name": "r²SCAN", "program": "dft", "known_error": "Those of linear gold(I) were 11 to 38% too small, and those of square-planar gold(III) up to 1.9 mm/s off, most of all where the measured one is near zero."}, "notes": ["Spin–orbit coupling is left out, which can move the gradients at and beside Pt and Au. In our tests it moved some heavy elements' by next to nothing, and Bi's in Bi₂Se₃ by over half."], "caution": "Some of these results are doubtful; see the notes after them.", "structure": {"cell": {"a": 14.594, "b": 4.108, "c": 5.736, "beta": 102.46}, "sites": [["Pt", "2a", 0, 0, 0], ["Pt", "4i", 0.2006, 0, 0.5978], ["Au", "2c", 0, 0, 0.5], ["Au", "4i", 0.2001, 0, 0.1017], ["Au", "4i", 0.3987, 0, 0.6988], ["Au", "4i", 0.4001, 0, 0.1996]], "relaxed_in": "r²SCAN", "starting_structure": "a calculated one from the Alexandria database"}, "values": {"sites": {"Au1": {"isomer_shift_mm_per_s": null, "quadrupole_splitting_mm_per_s": 0.62, "Vzz_1e21_V_per_m2": 5.83, "asymmetry": 0.22, "Vzz_axis": "along b"}, "Au2": {"isomer_shift_mm_per_s": null, "quadrupole_splitting_mm_per_s": -0.38, "Vzz_1e21_V_per_m2": -3.46, "asymmetry": 0.5, "Vzz_axis": "at 28° to its shortest bond (to Pt)"}, "Au3": {"isomer_shift_mm_per_s": null, "quadrupole_splitting_mm_per_s": 0.59, "Vzz_1e21_V_per_m2": 5.43, "asymmetry": 0.33, "Vzz_axis": "at 51° to its shortest bond (to Pt)"}, "Au4": {"isomer_shift_mm_per_s": null, "quadrupole_splitting_mm_per_s": 0.6, "Vzz_1e21_V_per_m2": 5.62, "asymmetry": 0.02, "Vzz_axis": "at 47° to its shortest bond (to Au)"}}}, "ground_state": {"method": "r²SCAN", "program": "dft", "energy_above_hull_meV_per_atom": 36, "magnetic_order": "none"}, "notes_on_the_results": {"notes": ["The parameters are for atoms at rest. Velocities are for the γ ray of 77.3 keV. The splitting has the sign of eQVzz, for the ground level's tabulated quadrupole moment Q of +547 mb (Stone, IAEA, INDC(NDS)-0833, 2021). A site's number counts its element's sites in the structure's order.", "At Au1 the isomer shift comes out as −0.69 mm/s.", "At Au1, a coarser mesh of k-points changes the quadrupole splitting by 0.03 mm/s.", "At Au2 the isomer shift comes out as −0.68 mm/s.", "At Au2, a coarser mesh of k-points changes the quadrupole splitting by 0.03 mm/s.", "At Au3 the isomer shift comes out as −0.67 mm/s.", "At Au4 the isomer shift comes out as −0.83 mm/s.", "By Löwdin's projections in the DFT code, Au1's d orbitals hold 9.74 electrons, and dxy + dx²−y² − (dxz + dyz)/2 − dz² is −0.02, with z along the axis of Vzz; Au3's d orbitals hold 9.72 electrons, and dxy + dx²−y² − (dxz + dyz)/2 − dz² is −0.02, with z along the axis of Vzz; Au4's d orbitals hold 9.74 electrons, and dxy + dx²−y² − (dxz + dyz)/2 − dz² is −0.01, with z along the axis of Vzz. These counts move charge from anions to cations, so they compare only between sites with like neighbours, and to about 0.03 electron. A positive imbalance makes Vzz more positive, but uneven p orbitals, which aren't counted, often outweigh it.", "The isomer shift is against a source in Pt, from the density at the nucleus by a straight line that is fitted to the measured shifts of 12 sites. It misses those by nearly a fifth of their range, so the shift isn't given as a value."]}, "run_times": {"this_property": ["r²SCAN single point with electric field gradients (10 atoms, 2,520 k-points): 42 s on 16 vCPUs (Intel Xeon).", "r²SCAN single point with electric field gradients on a coarser k-mesh as a check (10 atoms, 1,296 k-points): 1.8 min on 16 vCPUs (Intel Xeon).", "r²SCAN single point (10 atoms, 576 k-points): 30 s on 16 vCPUs (Intel Xeon).", "Together these used 48 vCPU-minutes."]}}